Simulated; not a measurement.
{"formula": "Ga2TeSe4", "space_group": "I4/m", "property": "point defect", "of": {"defect": "Sb on Se's site"}, "method": {"name": "HSE06 supercell at one k-point, with the atoms held where r²SCAN+rVV10 left them after a search in PBEsol, and corrected for its size", "program": "VASP 6.6.1, with our DFT code for the band gap and the permittivities, and pydefect 0.10.1 for the correction", "known_error": "Only two deep acceptors' levels were checked, which were 0.06 and 0.13 eV deeper than measured; it binds localised holes less deeply than our study in r²SCAN, by up to 2 eV in the widest gaps."}, "notes": ["Charges from +1 to −1 were calculated, in a supercell of 56 atoms whose images lie 12.4 Å apart. There, at one mean-value k-point, away from Γ, VASP relaxed nine defect structures with PBEsol, and then, with r²SCAN+rVV10, the best at each charge that the defect held. A relaxation stops, often at its first step in the second functional, once it is predicted to gain under 4 meV more in the first or 8 meV in the second, and that gain is counted. One that runs out of steps may have up to 50 meV left. The size correction (after Kumagai and Oba) uses a static permittivity of 10 to 23 by axis.", "VASP then ran HSE06 on four of the defect's structures and on the perfect cell, with the atoms held. Those are the states that were stable in r²SCAN or might become so, and the hybrid hasn't tested any other charge. The valence-band top is the perfect cell's highest level, moved by r²SCAN's step from its k-point to the true top, and the gap of 2.2 eV is HSE06's by our DFT code. These values leave out spin–orbit coupling, which hardly changes the ground state's gap.", "Only the nearest neighbours are listed, so longer bonds may be left out.", "The remaining notes are on the crystal's structure and ground state.", "The gap in r²SCAN+rVV10 is typically 20 to 30% too narrow, by our tests."], "structure": {"cell": {"a": 7.509, "c": 6.402}, "sites": [["Ga", "4d", 0, 0.5, 0.25], ["Te", "2a", 0, 0, 0], ["Se", "8h", 0.1769, 0.3329, 0]], "relaxed_in": "r²SCAN+rVV10", "starting_structure": "a calculated one, made by putting other elements into a structure from the Materials Project or the Crystallography Open Database and relaxing it with the learned potential PET-OMat"}, "values": {"host_band_gap_eV": 2.2, "stable_charges": [1, 0, -1], "transition_levels": [{"charges": "+1/0", "above_valence_band_eV": 0.28, "below_conduction_band_eV": 1.92}, {"charges": "0/-1", "above_valence_band_eV": 0.53, "below_conduction_band_eV": 1.67}]}, "ground_state": {"method": "r²SCAN+rVV10", "program": "our DFT code", "energy_above_hull_meV_per_atom": 0, "magnetic_order": "none"}, "notes_on_the_results": {"notes": ["As the Fermi level rises through the gap, the defect's charge goes from +1 to 0, then −1. (+1/0) lies 0.28 eV above the valence-band top and 1.92 eV below the conduction-band bottom. (0/−1) lies 0.53 eV above the valence-band top and 1.67 eV below the conduction-band bottom.", "Counting from the valence-band top, the study from r²SCAN+rVV10's energies, in the same gap, has (+1/0) unsettled at 0.26 eV; (0/−1) at 0.54 eV. That study's energy at a charge of 0 isn't plain r²SCAN's, whose self-interaction tends to spread a carrier. The trapped hole's energy is taken from its orbital, as calculated in the same structure without that carrier.", "At a charge of −1, it has 2 Ga at 2.60 Å and 1 Te at 2.81 Å, where Se had 2 Ga at 2.43 Å and 1 Te at 2.83 Å, and lies 0.3 Å off the site. At a charge of 0, with one unpaired electron and 61% of the atoms' spin on one Te and one Se, it has 2 Ga at 2.63 Å and 1 Te at 2.85 Å, where Se had 2 Ga at 2.43 Å and 1 Te at 2.83 Å, and lies 0.3 Å off the site. At a charge of +1, it has 2 Ga at 2.66 Å and 1 Te at 2.86 Å, where Se had 2 Ga at 2.43 Å and 1 Te at 2.83 Å, and lies 0.3 Å off the site.", "With self-interaction taken out, the study in r²SCAN traps a hole 0.54 eV from the valence-band top, at a charge of 0. Methods can differ by half an eV or more on such a carrier, even on one structure."]}, "run_times": {"this_property": ["Our DFT code, r²SCAN single point, 2 runs (7 atoms): 6 s (45 k-points) and 11 s (6×6×6 k-mesh) on 4 vCPUs (AMD EPYC).", "Our DFT code, r²SCAN single point with band energies, 3 runs (7 atoms, 45 k-points): from 6 s to 9 s (both of those: bands at 45 k-points) on 4 vCPUs (AMD EPYC), summing to 24 s.", "Our DFT code, HSE06 single point with band energies (7 atoms, 45 k-points, bands at 8 k-points): 3.1 min on 16 vCPUs (Intel Xeon).", "Our DFT code, r²SCAN single point with band energies (7 atoms, 108 k-points, bands at 4 k-points): 7 s on 4 vCPUs (Intel Xeon).", "Our DFT code, r²SCAN DFPT Γ-point phonons, permittivity and Born charges with their ground state (7 atoms, 96 k-points, further k-points of its own for the field's response): 39 s on 16 vCPUs (Intel Xeon).", "pydefect, finite-size charge corrections, 36 runs: 2 to 4 s each on 4 vCPUs (AMD EPYC), summing to 90 s.", "Its runs, timed or not, include those on the perfect crystal, and the semilocal search for the defect's structures."]}}